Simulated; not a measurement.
{"film": "amorphous InGaZnO₄ of low density (5.24 g/cm³)", "defect": "one added H", "series": "Added H atoms in amorphous InGaZnO₄ of low density (5.24 g/cm³), from site to site", "method": "Plane-wave PAW DFT in our DFT code, at the one k-point (¼, ¼, ¼) and at the film's own fixed lattice. r²SCAN found the structures, with the middle of a smooth cutoff at 330 eV in the searches and then at 540 eV. HSE06, DD-PBE0 and HISS are single points at those structures, at 510 eV. DD-PBE0 has 1/ε∞ = 0.307 of exact exchange, by the film's calculated ε∞, and HISS is a double range-separated hybrid. An even number of electrons was relaxed without spin, and then tested for a lower magnetic state in r²SCAN, but in the hybrids only at saddles with a narrow gap. \"HSE06, relaxed\" is no single point, but has each structure converged again in HSE06. At each charge DFT relaxed starting structures about the site, and for a full shell that stayed there a learned potential proposed more. The lowest form at the site was taken, which needn't be the lowest in the cell. Where hops were searched, it then settled, step by step, into any lower minimum that it reaches with its electrons kept, either over less than 0.2 eV or, if that minimum is no hop away, by a way no higher than its lowest hop. Values are for the settled form unless they say otherwise. H was searched throughout one sphere, of radius 3.5 Å about an O, so its forms lie at different places. At +1 it's a hydroxyl. At −1 it was searched as H⁻ on metal, and separately as a hydroxyl beside two electrons that metals trap within 4.2 Å of the H, and a level takes the lower of those in each method unless it says otherwise. That second search mostly began by drawing two metals together as the O between them made way. It had no learned potential, hops or settling, so how fast its form arises is unknown, and charge 0 wasn't started from it. A formation energy has the Fermi level at the conduction edge, counts O from ½O₂ and H from ½H₂ at rest, and has Kumagai and Oba's correction for a charge's images. A level (q/q′) is the Fermi level at which those charges tie. Levels are counted from the same method's conduction edge in the perfect cell, with its atoms at rest, so a negative one is in the gap and a positive one in the band. That edge is at Γ, from a 2×2×2 mesh. Electrons that spread over more than a quarter of the atoms are the band's, and give no value. Atoms' shares and charges, lengths and harmonic wavenumbers are r²SCAN's. A free energy adds the ideal gas and three modes for each atom that comes or goes, and no other change in the film's vibrations or edges. To see whether the glass itself had relaxed, each full shell's form was undone, with any missing O put back in the best of up to 25 holes. A form one hop away wasn't, and may include such a gain. It's the end of one of the lowest few hops, and others may end lower. In, Ga and Zn count as bonded to O within 2.65, 2.35 and 2.5 Å, and to H within 2.45, 2.2 and 2.25. A bond to O is broken or made if it passes that by 0.15 Å on both sides. Coordinates are in Å from the O, the vacant site, the H or the middle of two H.", "film's_making": "The film is modelled by 8 cubic, periodic and stoichiometric cells of 168 atoms, with no surface and no hydrogen of their own. A learned potential cooled each from a melt, at 10 K/ps from 1,900 to 700 K, in a swollen box that it then released, which left it less dense, with wider voids. r²SCAN relaxed the cells to zero pressure, though a cube keeps a shear stress of about 1 GPa, and aged them: it put a vacancy (neutral, and +2) or a proton at each O, or a hydride beside each metal atom, relaxed, undid that and relaxed again, and kept any form that was over 0.04 eV lower with no O–O or metal–metal bond. A wider search can still find lower ones. A sputtered or ALD film isn't made so, and its structure may differ.", "known_errors": "At 34 sites r²SCAN's search was repeated with twice the effort and another seed. Of their 60 forms, 49 kept their energy within 0.05 eV. Seven came out lower, by up to 0.4 eV (about 30% of r²SCAN's gap), and four higher, by up to 0.75. Forms in five compositions were relaxed again in cells eight times as large, in r²SCAN at the lower cutoff and with no new search. Some bare vacancies then gave their electrons to the band, and fell by 0.4 to 1.5 eV (30% of r²SCAN's gap or more), so the small cell can hold forms that a film wouldn't. They were all three neutral ones whose filled level lay within 0.3 eV of the conduction edge, three of 13 from there to 0.7, and seven of nine at +1 within 0.6, but none of 13 deeper forms. With electrons kept at the defect, 39 levels moved by 0.05 eV (root mean square; 4% of that gap), and 81 formation energies by 0.06, but 20 others, in which more than five atoms move over 0.5 Å, by 0.18 (15%). At the same structures, 16 r²SCAN levels differed in VASP by 0.04 eV, and 40 formation energies by 0.07 (root mean squares; 3 and 5% of the gap). From each method's conduction edge, 29 levels lay on average 0.57 eV higher in r²SCAN than in the RPA with G₀W₀'s edge, and 0.40 higher in HSE06 (19 and 14% of G₀W₀'s gap). DD-PBE0's and HISS's differed from the RPA's by 2 and 5% of it (root mean squares), though their gaps are 17% wider. Those tests were made before the hydroxyl was searched at −1. With about twice the starts its energy stayed within 0.05 eV at 17 of 24 sites, fell at six, by up to 0.3 eV (about 25% of r²SCAN's gap), and rose at one, by 0.4. A site then also starts from the whole cell's other minima, which lowered about one in eight, by a median of 0.3 eV and up to 1.2. Others may be missed by as much. In cells eight times as large, 20 forms with two electrons trapped beside one H were relaxed again too. Five of the nine whose filled level lay over r²SCAN's conduction edge or within 0.3 eV of it gave them to the band, but none of 11 deeper ones. With their electrons kept, their levels moved by 0.05 eV (root mean square; 3% of r²SCAN's gap). With the hydroxyl, 13 r²SCAN levels differed in VASP by 0.02 eV (2% of the gap), and 11 lay on average 0.57 eV over the RPA's, HSE06's 0.36 over, DD-PBE0's 0.04 under and HISS's 0.06 over (19, 12, 1 and 2% of G₀W₀'s gap). The correction for images puts its whole charge at the H, which by a model of two point charges lowers its level by about 0.02 eV.", "lab_check": "We found no measured thermodynamic level or formation energy of this defect in an amorphous film, so those and their trends with composition are unchecked. r²SCAN and HSE06 make H a shallow donor in crystalline ZnO, In₂O₃ and β-Ga₂O₃, as H or muonium is observed to be, while DD-PBE0 and HISS put its (+1/−1) level 0.3 eV under β-Ga₂O₃'s conduction edge. In dense amorphous InGaZnO₄ each method makes the lowest H⁺ stabler than the lowest H⁻ up to the conduction edge, in all eight cells, and in HSE06 no neutral atom was stable at any of 58 sites, as measured carriers and muons imply. A hydroxyl beside two trapped electrons, which was searched after that check, is stabler than the cell's lowest H⁺ at the edge in one of them in DD-PBE0 and HISS, and in none in r²SCAN or HSE06. With no bar set, H⁻'s filled level there (at the 50 or so sites where it stood out from the valence band) was on average 27% shallower in HSE06 than a measured state that grows with H but may be OH's, and 3 to 6% deeper in HISS and DD-PBE0. Five of hydrogen's harmonic wavenumbers in crystalline ZnO and In₂O₃ were 5.3% from measured ones in r²SCAN (root mean square, with the stretches' anharmonicity taken out), which just misses our bar of 5%. HSE06's gap of amorphous InGaZnO₄ is 21% under measured ones, and DD-PBE0's and HISS's are 8 to 9% over.", "cell": {"atoms": "In24 Ga24 Zn24 O96", "side_Å": 13.47, "film's_density_g/cm³": 5.24}, "site": "cell 3, site 79, an O that was chosen at random, apart from its cell's others", "cell's_gap_eV": {"r²SCAN": 1.25, "HSE06": 2.36, "DD-PBE0": 3.6, "HISS": 3.22, "HSE06, relaxed": 2.39}, "calculated_static_permittivity_in_the_correction": 10.0, "charges": [{"charge": "+1", "starting_structures": "58, of which 13 went to another place or bonding", "hydrogen_is": "a hydroxyl", "hydrogen": [{"nearest_O_Å": 0.97, "next_O_Å": 2.13, "between_those_O_Å": 3.05, "nearest_O's_metals": "Zn at 2.12 Å (4 O), In at 2.25 Å (5 O), In at 2.40 Å (6 O)", "Bader_charge_e": 0.59}], "from_the_chosen_site_Å": 3.82, "film's_change": {"furthest_move": "Zn by 1.58 Å", "move_over_0.5_Å": "4 Zn, 10 O, 4 In and 2 Ga", "bonds_broken": "5 In–O and 3 Zn–O", "bonds_made": "3 In–O and 4 Zn–O"}, "atoms_within_3.5_Å_xyz": "H 0.00 0.00 0.00; O 0.62 0.73 -0.17; O -1.36 -1.18 1.15; In 2.41 0.64 1.18; O 1.74 -1.11 1.97; Zn 0.50 2.85 -0.06; In -2.77 0.40 0.98; Zn 0.07 -1.75 2.46; In 1.98 1.31 -2.06; Ga -1.57 -2.93 0.62; O 2.50 2.29 -0.23", "H's_wavenumbers_cm⁻¹": [3645, 805, 732], "formation_energy_eV": {"r²SCAN": -1.17, "HSE06": -1.19, "DD-PBE0": -0.71, "HISS": -0.99, "HSE06, relaxed": -1.13}, "of_which_the_images'_correction_in_r²SCAN_eV": 0.09}, {"charge": "0", "searched_without": "any start from the hydroxyl beside trapped electrons, which with one electron may be a form too, and the lowest", "starting_structures": "2, of which 2 gave electrons to the conduction band", "no_form": "r²SCAN found none here, and the hybrids weren't tried."}, {"charge": "−1", "searched_as": "H⁻ on metal", "starting_structures": "45, of which 14 went to another place or bonding and 9 gave electrons to the conduction band", "hydrogen_is": "H on metal", "hydrogen": [{"nearest_O_Å": 2.352, "its_metals": "In at 1.79 Å (5 O), In at 1.92 Å (4 O)", "Bader_charge_e": -0.41}], "from_the_chosen_site_Å": 2.63, "film's_change": {"furthest_move": "Ga by 0.81 Å", "move_over_0.5_Å": "1 Ga and 3 O", "bonds_broken": "1 In–O and 1 Ga–O", "bonds_made": "1 Ga–O and 1 Zn–O"}, "atoms_within_3.5_Å_xyz": "H 0.00 0.00 0.00; In -0.31 -1.01 1.45; In -0.90 1.67 -0.26; O -0.46 -2.18 -0.76; O 1.15 1.96 -0.67; O -1.96 0.90 1.46; Zn 2.06 1.34 0.94; O 0.83 0.55 2.48; Ga 0.70 -1.66 -2.09; O -2.20 1.04 -1.80; O 0.12 -0.13 -3.04; O 2.31 -0.93 -1.79; O 1.22 -2.29 1.95; In 1.88 1.11 -2.60; Ga -2.22 -2.26 -1.29; O 3.36 -0.14 0.79", "H's_wavenumbers_cm⁻¹": [1641, 1083, 643], "highest_filled_Kohn–Sham_level_with_over_8%_on_H,_where_near_or_over_the_valence_edge_eV": {"r²SCAN": -1.14, "HSE06": -2.09, "DD-PBE0": -3.29, "HISS": -2.88, "HSE06, relaxed": -2.12}, "formation_energy_eV": {"r²SCAN": 1.29, "HSE06": 1.13, "DD-PBE0": 0.61, "HISS": 0.85, "HSE06, relaxed": 1.09}, "of_which_the_images'_correction_in_r²SCAN_eV": 0.14, "to_add_for_a_free_energy_eV": {"for its H, against 0.05 bar of H₂": {"100 °C": 0.32}}}, {"charge": "−1", "searched_as": "a hydroxyl beside two trapped electrons", "starting_structures": "99, of which 31 gave electrons to the conduction band, 25 went to another place or bonding and 3 trapped their charge elsewhere in the film", "hydrogen_is": "a hydroxyl", "hydrogen": [{"nearest_O_Å": 0.975, "next_O_Å": 1.9, "between_those_O_Å": 2.65, "nearest_O's_metals": "Zn at 1.97 Å (4 O), In at 2.22 Å (5 O), In at 2.46 Å (3 O)", "Bader_charge_e": 0.59}], "trapped_electrons": {"of_the_highest_filled_level": "In with 3 O has 45% (and gains 1.10 e)"}, "from_the_chosen_site_Å": 1.92, "film's_change": {"furthest_move": "In by 2.65 Å", "move_over_0.5_Å": "1 In, 2 Zn, 3 O and 1 Ga", "bonds_broken": "3 In–O and 2 Ga–O", "bonds_made": "1 In–O, 1 Ga–O and 2 Zn–O"}, "atoms_within_3.5_Å_xyz": "H 0.00 0.00 0.00; O 0.31 -0.91 0.15; O -0.05 1.53 1.13; Zn -0.83 -2.11 -0.93; In -0.56 -0.46 2.41; In 2.49 -0.59 0.40; Zn 1.10 2.35 -0.52; O 2.51 1.03 -0.81; O -1.41 -0.85 -2.38; O -2.66 -0.68 1.58; O 0.03 2.54 -2.10; O 2.59 0.28 2.28", "H's_wavenumbers_cm⁻¹": [3558, 995, 751], "trapped_electrons'_Kohn–Sham_level_eV": {"r²SCAN": -0.38, "HSE06": -0.94, "DD-PBE0": -1.98, "HISS": -1.36, "HSE06, relaxed": -1.18}, "formation_energy_eV": {"r²SCAN": 0.52, "HSE06": 0.15, "DD-PBE0": -0.37, "HISS": -0.12, "HSE06, relaxed": 0.13}, "of_which_the_images'_correction_in_r²SCAN_eV": 0.11, "relaxed_at_+1,_in_r²SCAN_at_the_lower_cutoff": {"over_the_form_given_at_+1_eV": 1.68, "film's_furthest_atom_from_its_first_place_Å": 2.6}}], "level_(+1/−1)_from_the_conduction_edge_eV": {"r²SCAN": 0.85, "HSE06": 0.67, "DD-PBE0": 0.17, "HISS": 0.43, "HSE06, relaxed": 0.63}, "that_level_with_each_form_at_−1_eV": {"searched as H⁻ on metal": {"r²SCAN": 1.23, "HSE06": 1.16, "DD-PBE0": 0.66, "HISS": 0.92, "HSE06, relaxed": 1.11}, "searched as a hydroxyl beside two trapped electrons": {"r²SCAN": 0.85, "HSE06": 0.67, "DD-PBE0": 0.17, "HISS": 0.43, "HSE06, relaxed": 0.63}}, "stable_charge_at_the_conduction_edge,_before_any_hop": {"r²SCAN": "+1", "HSE06": "+1", "DD-PBE0": "+1", "HISS": "+1", "HSE06, relaxed": "+1"}, "those_methods_agree_on_it": true, "notes": ["At charge +1, it settled outside the places or the bonding that were searched, and the values are for where it went.", "At charge +1, the film doesn't go back once the defect is undone, but in r²SCAN stays 0.67 eV over where it began.", "In the first form at −1, the film doesn't go back once the defect is undone, but in r²SCAN stays 0.07 eV over where it began.", "In the second form at −1, the film doesn't go back once the defect is undone, but in r²SCAN stays 0.10 eV over where it began."], "note_on_the_runs": "A run of rough relaxations has up to four, with the time of all and the steps of the longest.", "run_times": ["rough r²SCAN relaxations of a search, in our DFT code, 33 runs (168 to 169 atoms): 54 to 1,212 s each on 8 vCPUs (AMD EPYC, Intel Xeon).", "relaxations with a learned potential, and not DFT, 2 runs (169 atoms): 6 to 7 s each on one shared H100.", "r²SCAN relaxation and single point, in our DFT code, 7 runs (168 to 169 atoms): 263 to 389 s each on 8 vCPUs (AMD EPYC, Intel Xeon).", "single points in HSE06, DD-PBE0, HISS, with the search for lower states, in our DFT code, 3 runs (168 to 169 atoms): 42 to 50 s each on one H200.", "HSE06 relaxation and single point, in our DFT code, 3 runs (168 to 169 atoms): 23 to 32 s each on one H200.", "r²SCAN force constants by finite differences, in our DFT code, 3 runs (169 atoms): 247 to 1,176 s each on 8 vCPUs (AMD EPYC, Intel Xeon).", "the molecule H₂ in each method, in our DFT code (2 atoms): 47 s on one H200.", "rough r²SCAN relaxations of a search, in our DFT code, 27 runs (168 to 169 atoms): 196 to 4,062 s each on 4 vCPUs (AMD EPYC, Intel Xeon).", "single points in HSE06, DD-PBE0, HISS, with the search for lower states, in our DFT code (169 atoms): 54 s on one H100.", "HSE06 relaxation and single point, in our DFT code (169 atoms): 25 s on one H100.", "single points in r²SCAN, HSE06, DD-PBE0, HISS, with the search for lower states, in our DFT code (168 atoms): 137 s on one H200.", "single points in HSE06, with the search for lower states, in our DFT code (168 atoms): 43 s on one H200."]}